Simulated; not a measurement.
{"formula": "MgPd4P2", "space_group": "Cmmm", "property": "plasma frequency and Fermi velocity", "method": {"name": "r²SCAN", "program": "The DFT code and BoltzTraP2 26.3.1", "known_error": "In our tests on 28 metals, its plasma frequencies missed the measured ones by 13% in the median and were mostly too high, most of all in the magnets Fe and FeSn, at 1.7 and 2.6 times the measured."}, "notes": ["BoltzTraP2 interpolated the bands from 318 irreducible k-points. The sums over the Fermi surface are at 300 K, without spin–orbit coupling. The plasma frequency is Drude's, unscreened. All electrons are taken to have one mean free path λ, which isn't calculated. Correlations that make electrons heavier are left out."], "structure": {"cell": {"a": 4.15, "b": 12.418, "c": 4.202}, "sites": [["Mg", "2a", 0, 0, 0], ["Pd", "4i", 0, 0.336, 0], ["Pd", "4j", 0, 0.1698, 0.5], ["P", "4j", 0, 0.4136, 0.5]], "relaxed_in": "r²SCAN", "starting_structure": "a calculated one from the Alexandria database"}, "values": {"plasma_frequency_eV": 3.79, "rms_fermi_velocity_1e5_m_per_s": 4.98, "resistivity_times_mean_free_path_1e-16_ohm_m2": 19.4, "lowest_plasma_frequency_eV": 3.37, "highest_plasma_frequency_eV": 4.12, "resistivity_times_mean_free_path_along_best_axis_1e-16_ohm_m2": 15.7, "resistivity_times_mean_free_path_along_worst_axis_1e-16_ohm_m2": 26.8}, "ground_state": {"method": "r²SCAN", "program": "dft", "energy_above_hull_meV_per_atom": 35, "magnetic_order": "none"}, "notes_on_the_results": {"notes": ["The plasma frequency is 4.12 eV along c, 3.84 along a and 3.37 along b, with a root mean square of 3.79. On their own k-mesh, these sums have 0.34 states per eV and atom at the Fermi level.", "The resistivity times λ is 15.7 × 10⁻¹⁶ Ω m² along c, 18.5 along a and 26.8 along b, with a harmonic mean of 19.4."]}, "run_times": {"this_property": ["r²SCAN single point with band energies (7 atoms, 400 k-points, bands at 132 k-points): 19 s on 4 vCPUs (AMD EPYC).", "r²SCAN single point with band energies, 2 runs (7 atoms, 400 k-points): 9 s (bands at 318 k-points) and 11 s (bands at 320 k-points) on 16 vCPUs (AMD EPYC).", "BoltzTraP2, band interpolation and Boltzmann transport, 2 runs (7 atoms, 5 bands): 5 s (132 irreducible k-points) and 7 s (318 irreducible k-points) on 4 vCPUs (AMD EPYC).", "Together these used 7.4 vCPU-minutes."]}}